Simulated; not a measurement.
{"formula": "Cd2CoO4", "space_group": "P2_1/c", "property": "magnetic ground state among collinear orders", "method": {"name": "r²SCAN+U (U = 2.3 eV on Co)", "program": "dft", "known_error": "On oxides and halides with a U in our tests, it told rightly whether a magnet has a net moment or is an antiferromagnet in 158 of 184, missed measured ordered moments by 0.3 μB on average, and gave an order to 10 of 11 that really have none. Its competing phases and elements may have used any of our builds. Put on one zero, their energies agreed within 0.13 meV per atom in nine of ten, but about one magnetic run in fifty ended in another state."}, "notes": ["The moments are spins alone, and a site's is that within a sphere whose radius is about 0.4 of its atom's shortest bond.", "A label such as O2 counts that element's sites, in the structure's order.", "In our tests on oxides, the gap in r²SCAN with a U missed measured ones by 0.5 eV on average, and was about as often too wide as too narrow.", "With a U, an order of the d orbitals can distort a crystal far more than it really does."], "caution": "Some of these results are doubtful; see the notes after them.", "structure": {"cell": {"a": 3.008, "b": 9.564, "c": 5.466, "beta": 90.28}, "sites": [["Cd", "4e", 0.4978, 0.174, 0.5608], ["Co", "2a", 0, 0, 0], ["O", "4e", 0.0034, 0.6808, 0.6248], ["O", "4e", 0.4881, 0.5414, 0.2876]], "relaxed_in": "r²SCAN+U (U = 2.3 eV on Co)", "starting_structure": "a calculated one from the Open Quantum Materials Database"}, "values": {"magnetic_order": "antiferromagnetic", "kind_of_order_is_decided_in_this_method": true, "net_moment_μB_per_formula_unit": 0.0, "site_moments_μB": {"Co": [1.07, -1.07], "O2": [0.09, -0.09, 0.06, -0.06]}, "list_of_orders": [{"order": "the ground state's order (spins opposed in half of the Co–Co pairs at 3.01 Å, all at 5.47 Å and half at 5.51 Å)", "energy_meV_per_magnetic_atom": -1.4}, {"order": "spins opposed in all of the Co–Co pairs at 3.01 Å, all at 5.47 Å and half at 5.51 Å", "energy_meV_per_magnetic_atom": -0.3}, {"order": "parallel spins", "energy_meV_per_magnetic_atom": 0}, {"order": "spins opposed in none of the Co–Co pairs at 3.01 Å, all at 5.47 Å and half at 5.51 Å", "energy_meV_per_magnetic_atom": 0.2}]}, "ground_state": {"method": "r²SCAN+U", "program": "dft", "energy_above_hull_meV_per_atom": 71}, "notes_on_the_results": {"notes": ["By their coarse meshes of k-points, the list's energies can be several meV off.", "The crystal's structure is within 0.1 Å of space group Pbam.", "The crystal's relaxation began in space group Pbam with 14 atoms in the primitive cell, and didn't keep that symmetry.", "Spins are opposed in half of the Co–Co pairs at 3.01 Å. The spins form (102) layers 2.0 Å apart, two up and two down.", "This is the lowest state found from 15 collinear starts. The list's distances and energies, per Co, are from rougher runs with fewer k-points, on the structure relaxed from parallel spins. With the two compared states relaxed and with the full k-points, this state lies 1.5 meV per Co below parallel spins. The list leaves out further states, from +0.4 up.", "The electrons with a U may settle in several states, and this is the lowest that a search found in this cell. The orbitals with a U have less symmetry than the starting structure, and the atoms were free to follow. A run that starts from free atoms' orbitals, with high parallel spins, ends instead in a metal with moments of 2.5 μB. That lies 75 meV per atom above the lowest state that a search of the orbitals finds, with both on a starting guess that a learned potential had relaxed and DFT hadn't."]}}